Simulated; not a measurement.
{"material": "amorphous Ge₂₆Sn₁₀Se₆₄", "nominal_atomic_percent": {"Ge": 26.0, "Se": 64.0, "Sn": 10.0}, "how_its_cells_were_made": "A learned potential (a NEP) cooled 6 melts of about 100 atoms (starting temperature 1200 K) at 0.7 K/ps, under 0.3 GPa, and another, PET-MAD, annealed them. VASP, in r²SCAN+rVV10 without spin, then relaxed each glass's atoms and volume at 0 K. The melts were cooled under a load, which was chosen to bring six trial glasses near their measured densities. So fast a quench leaves more disorder than a real glass has, and the composition may really crystallise or unmix.", "cell": "Number 5 of 6. One cell's values scatter about the glass's.", "atoms_in_the_cell": {"Ge": 26, "Se": 64, "Sn": 10}, "structure": {"method": "A learned potential's quench, last relaxed in r²SCAN+rVV10 by our DFT code.", "cubic_cell_side_angstrom": 14.416, "positions_angstrom": {"Ge": [[11.62, 6.41, 13.86], [4.44, 4.26, 7.08], [3.47, 10.68, 13.09], [12.36, 2.16, 4.85], [13.34, 0.84, 10.55], [5.8, 12.42, 11.3], [1.91, 12.73, 6.39], [9.95, 1.12, 2.39], [0.72, 4.21, 3.27], [4.23, 4.54, 14.32], [9.38, 7.39, 2.07], [7.5, 4.07, 13.42], [8.89, 0.87, 13.89], [1.91, 2.74, 12.21], [10.99, 9.38, 6.46], [4.88, 11.27, 1.92], [5.55, 10.15, 10.35], [8.77, 10.69, 11.27], [7.7, 4.02, 8.84], [7.17, 12.25, 8.21], [2.93, 6.04, 4.35], [12.93, 7.32, 7.83], [1.21, 11.37, 1.81], [2.29, 1.2, 8.78], [11.6, 12.65, 12.19], [13.84, 11.42, 5.02]], "Se": [[5.41, 5.01, 12.4], [2.96, 6.42, 0.62], [10.86, 10.37, 12.32], [5.62, 10.43, 7.99], [1.14, 10.46, 6.37], [2.28, 13.23, 8.7], [4.62, 7.58, 3.71], [8.43, 6.07, 3.93], [6.17, 13.95, 9.58], [11.13, 4.09, 4.44], [9.15, 5.27, 7.39], [7.35, 8.79, 11.14], [2.94, 10.57, 3.13], [3.5, 9.25, 11.15], [1.25, 10.37, 13.99], [12.61, 7.94, 5.52], [6.83, 1.61, 13.12], [12.06, 4.5, 12.59], [7.7, 12.27, 12.75], [0.48, 7.85, 8.97], [13.63, 7.7, 14.07], [9.91, 7.51, 12.74], [0.26, 2.66, 5.0], [11.41, 1.32, 6.84], [2.94, 6.11, 6.75], [5.89, 3.79, 1.5], [0.1, 13.7, 5.2], [12.57, 13.16, 14.23], [14.41, 1.9, 8.7], [0.98, 13.73, 1.64], [0.7, 6.56, 3.74], [5.98, 4.21, 5.33], [5.54, 5.08, 9.02], [13.64, 10.51, 2.8], [9.27, 11.62, 9.16], [11.12, 1.67, 10.56], [10.17, 2.57, 0.48], [10.97, 5.72, 1.61], [6.43, 10.74, 3.64], [7.73, 1.91, 7.85], [3.83, 13.55, 5.21], [4.98, 13.51, 1.29], [8.77, 9.43, 5.77], [13.27, 12.89, 10.45], [9.0, 13.66, 1.23], [3.76, 12.93, 12.35], [3.48, 1.76, 10.75], [3.07, 3.84, 3.51], [11.15, 8.68, 8.72], [12.85, 4.97, 8.0], [14.0, 3.74, 1.25], [5.19, 9.84, 0.05], [8.68, 4.12, 10.97], [11.69, 11.63, 5.99], [8.08, 13.27, 6.34], [10.5, 9.39, 2.19], [1.41, 5.0, 11.78], [9.79, 14.35, 11.62], [3.51, 2.05, 6.92], [3.01, 2.48, 14.29], [7.47, 7.44, 0.64], [12.11, 0.5, 3.13], [14.25, 1.62, 12.67], [8.26, 1.7, 3.95]], "Sn": [[3.2, 0.42, 2.82], [0.66, 5.62, 14.23], [6.95, 6.66, 6.28], [6.31, 6.11, 2.48], [10.76, 5.91, 10.65], [9.46, 2.83, 6.07], [0.63, 13.31, 13.24], [9.33, 11.21, 3.79], [0.93, 5.23, 8.82], [6.43, 13.47, 4.22]]}}, "density": {"method": "The volume that VASP's r²SCAN+rVV10 gave after the learned potential's quench.", "known_error": "It was about 4% under the measured density in 32 chalcogenide glasses and films.", "g_per_cm3": 4.51}, "thermal_conductivity": {"method": "Calculated by the harmonic theory of Allen and Feldman, in r²SCAN+rVV10 without spin, by our plane-wave PAW DFT code. That relaxed the cell's atoms again at its volume, to 0.003 eV/Å, and found its force constants by perturbation theory, at 300 eV and Γ. They were interpolated to 4×4×4 wavevectors, with the long-ranged forces of the Born charges. A mode's diffusivity sums its couplings to the others by the heat flux, and we gave that sum's delta function a Gaussian's standard deviation of 0.4 meV, which is four spacings of the lower half of the modes. The modes have Bose–Einstein statistics, and the structure is frozen at every temperature. Anharmonicity, the long free paths of sound waves, any electrons' heat and a film's interfaces are left out.", "known_error": "It usually reads low, and it failed its check on changes. For about 35 chalcogenide glasses and films at room temperature, it gave a median of about 0.75 of the measured value, and 0.6 to 1.15 for eight in ten. Most bulk selenides read about 0.7, as did Ge₂Sb₂Te₅, the best-measured film, while one laboratory's films and two Te-rich glasses mostly read high. It followed the changes among bulk Ge–Ga–Se glasses, but among like tellurides it did worse than assuming none. Other temperatures are unchecked, and many such glasses soften or crystallise below 600 K.", "at_300_k_w_per_m_k": 0.15, "along_x_y_and_z_at_300_k_w_per_m_k": [0.184, 0.0999, 0.167], "by_temperature_w_per_m_k": {"100 K": 0.133, "150 K": 0.142, "200 K": 0.147, "250 K": 0.149, "300 K": 0.15, "400 K": 0.151, "500 K": 0.152, "600 K": 0.152}}, "dielectric_response": {"method": "Perturbation theory in r²SCAN+rVV10 by our DFT code, on one shifted k-point, with the ions' part from the harmonic modes at Γ. One soft mode can dominate that part in a cell.", "known_error": "These weren't checked against measurements, and defect levels in a quenched cell's gap can inflate them. In 99 chalcogenide cells the electronic constant was a median 6% above that of a method in VASP, and the static one 9%. In this cell, the program warned that the k-points may be too few for this response.", "electronic_dielectric_constant": 7.56, "static_dielectric_constant": 12.1, "mean_born_charges_e": {"Ge": 2.46, "Se": -1.43, "Sn": 2.77}}, "run_times": ["r²SCAN+rVV10 relaxation, perturbation theory with a field and Allen–Feldman sums in our DFT code (100 atoms): 1,034 s on 16 vCPUs (AMD EPYC)."]}